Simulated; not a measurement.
{"formula": "Ho2O3", "space_group": "Ia-3", "property": "band gap under pressure", "method": {"name": "r²SCAN, from cells of slightly less and more volume with the shape and atoms relaxed, at 0 K", "program": "our DFT code", "known_error": "In our tests of r²SCAN on nine mostly stiff crystals without moments, the gap's dE/d ln V was on average 1.0 eV from the measured one and its dE/dP 7 meV per GPa, though a soft crystal's error per GPa can be many times that; none of those tests used our PAW files with 4f in the core."}, "notes": ["With 4f held in the core, the band edges are those of the other electrons, and the real crystal may have a 4f level between them.", "The remaining notes are on the crystal's structure and ground state.", "Ho is calculated as trivalent, with its 4f electrons held in the core, so their moment and levels are left out. Its PAW file is pslibrary's, regenerated with an added f projector that was set by agreement with VASP.", "The gap in r²SCAN is usually too narrow, but the 4f levels that are left out, above all Pr's and Tb's, can really lie inside a wide gap, and make the real one narrower still."], "caution": "The crystal's structure or ground state is in some doubt; see the notes after the results.", "structure": {"cell": {"a": 10.526}, "sites": [["Ho", "8a", 0, 0, 0], ["Ho", "24d", 0.2827, 0, 0.25], ["O", "48e", 0.0984, 0.1411, 0.6297]], "relaxed_in": "r²SCAN", "starting_structure": "a measured one from the Crystallography Open Database"}, "values": {"gap_slope_with_pressure_meV_per_GPa": 26.4, "gap_slope_with_log_volume_eV": -4.21, "least_direct_gap_slope_with_log_volume_eV": -4.39, "hydrostatic_bulk_modulus_GPa": 160}, "measured": ["The measured bulk modulus is 155 GPa, extrapolated to zero porosity, by sonic resonance, on a polycrystal (assessed by Munro, NISTIR 6853, 2002).", "Crystals usually soften as they warm, so a modulus that is measured at room temperature tends to lie below the true one at 0 K.", "Measured: bulk modulus 134 GPa (293 K).", "Measured: bulk modulus 155 GPa (powder, equation of state)."], "ground_state": {"method": "r²SCAN", "program": "our DFT code", "energy_above_hull_meV_per_atom": 0, "band_gap_eV": 4.54, "magnetic_order_without_4f_moments": "none"}, "notes_on_the_results": {"notes": ["With 2% less and more volume (steps of 0.02 in ln V), and the shape and atoms relaxed, the pressure changes by +3.33 and −3.05 GPa, which is a bulk modulus of 160 GPa.", "The r²SCAN gap changes by +84 meV when squeezed and by −84 meV when stretched, so dE/d ln V is −4.21 eV and dE/dP is 26.4 meV per GPa.", "The least direct gap changes by +88 meV when squeezed and by −87 meV when stretched, so its dE/d ln V is −4.39 eV and its dE/dP is 27.5 meV per GPa.", "The remaining notes are on the crystal's structure and ground state.", "Learned potentials relaxed some other structures of this formula and put them higher, and DFT didn't calculate them, so one may still be lower."]}, "run_times": {"this_property": ["Our DFT code, r²SCAN relaxation in a fixed cell, 3 runs (40 atoms, 4×4×4 k-mesh): from 12 s (3 steps) to 51 s (4 steps) on 16 vCPUs, summing to 1.7 min.", "Our DFT code, r²SCAN single point with band energies, 3 runs (40 atoms, 3×3×3 k-mesh, bands at 8 k-points): 7 to 9 s each on 16 vCPUs, summing to 23 s.", "Together these used 33 vCPU-minutes."]}}